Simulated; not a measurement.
{"step": "SiH2Cl2* → SiHCl2* + H*", "covered_by": "Co*, 24 in the cell, or 20.5 a nm²", "face": "CoSi(100)", "about": "Part of a network of reactions for the thermal atomic layer deposition of CoSi on itself. The slab was cut from the crystal at rev-vdW-DF2's lattice (a = 4.419 Å), and is 7.5 Å thick, with its lowest 50% of atoms held and Co and Si outermost. In rev-vdW-DF2 it had the lowest surface energy, by only 1 to 3%, of 29 endings of 6 low-index faces that aren't polar, each in its smallest cell, at chemical potentials midway between those of the film's equilibria with its two neighbouring solids. In rev-vdW-DF2's tests of this slab with Cl, CO and an adatom, a finer k-mesh than the energies' moved an energy of adsorption by up to 0.008 eV (0.5%), a wider cell (where the site was the same) by 0.005 eV (0.3%), and more held layers by 0.01 eV (0.7%), where the percentages are of those energies' mean size. The clean slab has no moment in rev-vdW-DF2, but r²SCAN+rVV10 has a magnetic state that is 20 meV an atom lower, which isn't used.", "method": "Plane-wave PAW DFT in our DFT code. rev-vdW-DF2 made the structures and vibrations, from starts that learned potentials proposed, and r²SCAN+rVV10, optB88-vdW and RPBE are single points on those structures. optB88-vdW is close kin to rev-vdW-DF2, so their agreement shows little. RPBE has no dispersion, so it binds large fragments too weakly, to the slab and to each other. A star marks what is adsorbed. Energies are electronic, with no zero-point energy unless they say so. PET-MAD ran with D3 dispersion. The slab is Co48Si48, with its lowest 48 atoms held, in a cell of 1.17 nm² by 27.5 Å, with a dipole correction. Its k-mesh is 2×2 shifted for structures and 3×3 for energies, which are extrapolated from a Gaussian smearing of 0.2 eV. Each energy had a search for lower electronic states. rev-vdW-DF2's also tested for a magnet, and the other methods have spin only where it found one. In a bond or a structure the slab's atoms are marked (s) and the layer's (l), and z is from the slab's highest atom under the layer alone. Atoms count as bonded within 1.22 times the sum of their covalent radii plus 0.1 Å, and hollows of different stacking aren't told apart. Wavenumbers are with the slab held still, so by the reduced mass the stretch of a bond to one of its atoms is too low, by up to about half where that atom is much the lighter. The layer is held still too, so the stretch of a heavy atom's bond to one of its light atoms can be several times too low. The layer serves as the surface. Its atoms stay near their places in the lowest arrangement found in which all touch the slab, and none of the slab's moves by over about 1.8 Å. Each energy is taken against that layer alone. Whatever the equation names is added to the whole layer. Whether such a layer would form, or last at a process's temperature, isn't tested here. Each reactant and product is at its lowest found, in a cell of its own with the whole layer. But SiH2Cl2* was sought by landing the free molecule, so a lower form may lie behind a barrier. A path may pass through such a form, and the values still count from the given one.", "the_layer_alone_in_rev-vdW-DF2": {"copies_by_their_bonds": {"Co to 1 Co and 1 Si": 12, "Co to 2 Co and 3 Si": 6, "Co to 3 Co and 2 Si": 6}, "contacts_of_bonding_length_between_copies": {"Co–Co": 72}}, "search": "The learned potential PET-MAD began 18 scans and 40 guesses with the bonds half made, and refined the lowest. DFT tried 1 of its lowest paths, and a lower one may exist. Moves between sites are taken to be faster than the step.", "known_errors": ["Against 15 barriers of small molecules on Ru, Rh, Ir and NiAl, derived from measurements (three are those of functionals that match molecular beams, one of them RPBE), the mean absolute error was 0.41 eV (46% of the mean size) in rev-vdW-DF2, 0.50 (55%) in r²SCAN+rVV10, 0.35 (39%) in optB88-vdW and 0.16 (18%) in RPBE. On average rev-vdW-DF2 put the 7 from the gas 0.56 eV (77%) too low, the 5 splittings on the surface 0.29 eV (31%) too low and the 3 recombinations 0.28 eV (22%) too high. In rev-vdW-DF2, 29 differences between them of over 0.2 eV (0.87 on average) were 58% off, and 86% had the right sign. So rev-vdW-DF2 missed our pass mark (0.2 eV and 25%, with differences under 50% off and 85% right in sign). RPBE met it. Trends between faces are barely tested. No measured case had a halogen, a precursor or a large ligand, or was on Mo or a silicide.", "That check is of clean faces. Among spectators only two values were checked, water's binding among O on Ru and CO's barrier to burning among O on Rh (with 0.44 of a layer, against the measured 0.5), and the mean absolute error was 0.18 eV (20% of the mean size) in rev-vdW-DF2, 0.33 (37%) in r²SCAN+rVV10, 0.18 (21%) in optB88-vdW and 0.27 (30%) in RPBE. These are too few for a pass.", "A lower arrangement may exist. A fragment that is no step's reactant has seldom had such a start.", "Of 161 random states and tops on covered faces, a search twice as long from another seed found one lower by over 0.1 eV for 29 (18%), by 1.12 eV at most, and only a higher one for 25. It found one for 1 of the 2 that had none.", "In 14 random cases with no spin in the narrower cells, VASP's r²SCAN+rVV10 gave the saddles' heights over their two ends within 0.008 eV of this program's on average (1.0% of their mean size), and 0.04 eV at worst."], "outcome": "The top is a saddle that was converged on DFT's forces, with a negative curvature along its mode. DFT relaxations from its two sides gave the structures before and after it. Those could stop at 0.05 eV/Å, so either may be a shelf and no true minimum. The saddle's mode hardly changes the reacting Si–H distance, so it's mainly another motion, such as a turn, a slide or an approach to the slab.", "top_above_the_reactants_eV": {"covered": {"rev-vdW-DF2": 0.09, "r²SCAN+rVV10": 0.16, "optB88-vdW": 0.07, "RPBE": 0.05, "range": "0.11 eV, of values near zero (0.09 eV without RPBE)"}, "clean": {"rev-vdW-DF2": 0.3, "r²SCAN+rVV10": 0.34, "optB88-vdW": 0.33, "RPBE": 0.32}}, "top_above_the_free_molecule_eV": {"covered": {"rev-vdW-DF2": -0.59, "optB88-vdW": -0.65, "RPBE": 0.36, "signs": "differ, but only by RPBE's"}, "clean": {"rev-vdW-DF2": -1.36, "r²SCAN+rVV10": -1.54, "optB88-vdW": -1.28, "RPBE": -0.4}}, "top_above_the_products_eV": {"covered": {"rev-vdW-DF2": 2.26, "optB88-vdW": 2.02, "RPBE": 1.92}, "clean": {"rev-vdW-DF2": 0.38, "r²SCAN+rVV10": 0.49, "optB88-vdW": 0.26, "RPBE": 0.3}}, "reaction_energy_eV": {"covered": {"rev-vdW-DF2": -2.17, "r²SCAN+rVV10": -2.57, "optB88-vdW": -1.95, "RPBE": -1.87, "range": "0.70 eV, 33% of their mean size (0.62 eV without RPBE)", "signs": "agree"}, "clean": {"rev-vdW-DF2": -0.08, "r²SCAN+rVV10": -0.15, "optB88-vdW": 0.06, "RPBE": 0.02}}, "rise_of_the_top_from_the_clean_face_eV": {"rev-vdW-DF2": 0.78, "optB88-vdW": 0.63, "RPBE": 0.76, "range": "0.15 eV, 21% of their mean size (0.15 eV without RPBE)", "signs": "agree"}, "rates": {"about": "By transition-state theory, at kT/h over the highest in free energy of the top and the two sides, with no tunnelling, diffusion or count of equivalent paths. Where two fragments meet, a constant is per site, and is to be multiplied by both coverages. The adsorbate's atoms vibrate harmonically on a rigid slab, with imaginary modes and those under 50 cm⁻¹ raised to that, which understates the entropy of what is loosely bound. They leave out the layer's own vibrations and the entropy of its arrangements.", "°C": [200, 300, 400], "forward": {"rev-vdW-DF2_zero_point_change_to_the_top_eV": -0.02, "rev-vdW-DF2_prefactor_over_the_top_at_300_°C_per_s": "2.1e+12", "log10_rate_constant_per_s": {"rev-vdW-DF2": [11.6, 11.7, 11.8], "r²SCAN+rVV10": [10.8, 11.1, 11.3], "optB88-vdW": [11.8, 11.9, 11.9], "RPBE": [12.0, 12.0, 12.1], "range": [1.2, 0.9, 0.8], "range_without_RPBE": [1.0, 0.8, 0.6]}}, "backward": {"rev-vdW-DF2_zero_point_change_to_the_top_eV": 0.07, "rev-vdW-DF2_prefactor_over_the_top_at_300_°C_per_s": "1.5e+13", "log10_rate_constant_per_s": {"rev-vdW-DF2": [-11.6, -7.3, -4.2], "r²SCAN+rVV10": [-16.7, -11.5, -7.8], "optB88-vdW": [-9.1, -5.2, -2.5], "RPBE": [-8.1, -4.3, -1.7], "range": [8.6, 7.2, 6.1], "range_without_RPBE": [7.6, 6.3, 5.3]}}, "from_the_gas": {"about": "Of an ideal gas that is trapped at every collision, and then either leaves or takes this step, on 15 sites a nm².", "collisions_per_site_and_s_at_10_Pa": [8000.0, 7300.0, 6700.0], "log10_chance_per_collision": {"rev-vdW-DF2": [0.0, 0.0, -0.1], "r²SCAN+rVV10": [0.0, 0.0, 0.0], "optB88-vdW": [0.0, 0.0, 0.0], "RPBE": [-8.1, -7.2, -6.6], "range": [8.1, 7.2, 6.6], "range_without_RPBE": [0.0, 0.0, 0.1]}}}, "in_rev-vdW-DF2": {"apart": {"SiH2Cl2*": "Cl to 1 Co (×2)", "SiHCl2*": "Cl to 1 Co (×2); Si to 4 Co; H to 1 Co", "H*": "H to 3 Co"}, "along_the_path": {"before": {"eV_against_the_top_on_the_structures_mesh": -0.04, "parting_Si2–H4_Å": 1.49, "bonded": "Cl to 1 Co (×2)"}, "top": {"eV_against_the_top_on_the_structures_mesh": 0.0, "parting_Si2–H4_Å": 1.5, "bonded": "Cl to 1 Co"}, "after": {"eV_against_the_top_on_the_structures_mesh": -2.31, "parting_Si2–H4_Å": 2.98, "bonded": "Cl to 3 Co; Si to 5 Co; H to 2 Co; Cl to 1 Co"}}, "at_the_top": {"bonds_to_the_slab_Å": {"Cl1–Co(l)": [2.44]}, "own_bonds_Å": {"Cl1–Si2": 2.09, "Si2–H3": 1.48, "Si2–H4": 1.5, "Si2–Cl5": 2.07}, "bader_charge_e": -0.03, "bader_charges_e": {"Cl1": -0.73, "Si2": 2.68, "H3": -0.62, "H4": -0.62, "Cl5": -0.74}, "work_function_eV": {"the_layer_alone": 5.01, "with_it": 4.33}, "moment_of_the_cell_μB": {"the_layer_alone": 41.32, "with_it": 40.98}, "wavenumbers_cm-1": "23i 40 43 58 98 120 178 465 513 530 627 764 825 2001 2197", "structure_Å": "Cl1 0.00 0.00 4.57; Si2 0.86 -1.83 5.08; H3 0.57 -2.06 6.52; H4 0.35 -2.87 4.13; Cl5 2.91 -1.61 4.86; Co(l) 0.44 0.33 2.20"}}, "notes": ["SiH2Cl2* is bound differently on the clean face (Si to 1 Co; H to 1 Co; Cl to 1 Co), so the two faces' values are of unlike states.", "SiH2Cl2* is taken as it lands from the gas, with no full bond from its Si to the slab. A form with one may be much lower, and may be the one in which it lands on another face.", "Past the top further bonds part, to give SiHCl* + Cl* + H*, so the path doesn't end at the equation's products.", "The two faces' tops are bound in unlike ways, so their difference includes a change of path.", "In RPBE the reactant lies above the free molecule at this structure, so barriers and rates from that state mean little there."], "doubts": ["Some of these results are doubtful; see the notes after them."], "notes_on_the_results": {"doubts": ["SiH2Cl2* has a moment, but r²SCAN+rVV10 would make the whole slab a magnet. So that method ran without spin, and its energy includes rev-vdW-DF2's change with spin, of -4.69 eV.", "On PET-MAD 111 of 112 starts of SiH2Cl2* broke up, so it may split as it lands. Its state is only the lowest that stayed whole.", "In rev-vdW-DF2 1 of 3 starts of SiH2Cl2* on the clean face didn't stay as they were. The lowest of those became SiHCl2* + H*, 0.18 eV above the given state, which may be short-lived.", "On PET-MAD 21 of 112 starts of SiH2Cl2* on the clean face broke up, so it may split as it lands. Its state is only the lowest that stayed whole.", "SiHCl2* has a moment, but r²SCAN+rVV10 would make the whole slab a magnet. So that method ran without spin, and its energy includes rev-vdW-DF2's change with spin, of -4.48 eV.", "In rev-vdW-DF2 4 of 5 starts of SiHCl2* didn't stay as they were. The lowest of those became SiCl* + Cl* + H*, 0.96 eV below the given state, which may be short-lived.", "H* has a moment, but r²SCAN+rVV10 would make the whole slab a magnet. So that method ran without spin, and its energy includes rev-vdW-DF2's change with spin, of -4.86 eV.", "The top has a moment, but r²SCAN+rVV10 would make the whole slab a magnet. So that method ran without spin, and its energy includes rev-vdW-DF2's change with spin, of -4.77 eV.", "The layer alone has a moment, but r²SCAN+rVV10 would make the whole slab a magnet. So that method ran without spin, and its energy includes rev-vdW-DF2's change with spin, of -4.89 eV."]}, "run_times": ["a search for a fragment's layers with the learned potential PET-MAD (124 atoms): 4,373 s on 16 vCPUs (AMD EPYC).", "anneals by molecular dynamics, and relaxations with a learned potential, and not DFT (120 atoms): 119 s on one shared H100.", "relaxations with a learned potential, and not DFT (120 atoms): 2 s on one shared H100.", "rev-vdW-DF2 relaxation of a slab in our DFT code, 4 runs (120 atoms): 285 to 376 s each on 16 vCPUs (AMD EPYC).", "rev-vdW-DF2 single point on a slab in our DFT code, with a search for lower electronic states, 3 runs (120 to 125 atoms): 258 to 279 s each on 32 vCPUs (AMD EPYC).", "a search for a fragment's poses with the learned potential PET-MAD (125 atoms): 3,074 s on 16 vCPUs (Intel Xeon).", "a search for a step's saddles with the learned potential PET-MAD (125 atoms): 2,590 s on 16 vCPUs (Intel Xeon).", "rev-vdW-DF2 search for a saddle and its ends in our DFT code, with the learned potential PET-MAD choosing the steps (125 atoms): 3,681 s on 16 vCPUs (AMD EPYC).", "r²SCAN+rVV10 single point on a slab in our DFT code, with a search for lower electronic states, 2 runs (120 to 125 atoms): 289 to 711 s each on 16 vCPUs (AMD EPYC, Intel Xeon).", "rev-vdW-DF2 single point on a slab in our DFT code, with a search for lower electronic states, 3 runs (120 to 125 atoms): 103 to 682 s each on 16 vCPUs (AMD EPYC, Intel Xeon).", "optB88-vdW single point on a slab in our DFT code, with a search for lower electronic states, 2 runs (120 to 125 atoms): 281 to 331 s each on 32 vCPUs (AMD EPYC).", "RPBE single point on a slab in our DFT code, with a search for lower electronic states, 2 runs (120 to 125 atoms): 314 to 457 s each on 32 vCPUs (AMD EPYC).", "rev-vdW-DF2 force constants of an adsorbate by finite differences in our DFT code (125 atoms): 1,767 s on 16 vCPUs (Intel Xeon)."]}